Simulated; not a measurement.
{"formula": "C11H15Cl2NO2", "space_group": "P2_1", "property": "Bader charges", "method": {"name": "r²SCAN+rVV10, with Bader's analysis of the density", "program": "our DFT code", "known_error": "In our tests on over 100 crystals, our DFT code's and VASP's mean charges of an element differed by 0.01 e in the median, and by about 0.3 e at most, in perchlorates, where our DFT code's match a calculation with all the electrons."}, "notes": ["Sites are numbered by element in the order of the structure's list, and are given only where an element's atoms differ by 0.05 e or more.", "A Bader charge is not an oxidation state: in a salt it's usually smaller, and in an alloy it also counts how the atoms share the space.", "Our own script averages the atoms' charges, and gives any maximum of the density on a bond between two like atoms of a non-metal or metalloid to those atoms.", "The remaining notes are on the crystal's structure and ground state.", "In a crystal of molecules, the gap in r²SCAN+rVV10 was typically 35 to 45% narrower than by G₀W₀ in our tests."], "structure": {"cell": {"a": 7.163, "b": 6.004, "c": 14.088, "beta": 88.39}, "sites": [["C", "2a", 0.0995, 0, 0.2049], ["C", "2a", 0.1154, 0.4812, 0.7873], ["C", "2a", 0.1347, 0.393, 0.6113], ["C", "2a", 0.182, 0.1972, 0.2564], ["C", "2a", 0.1753, 0.2501, 0.8207], ["C", "2a", 0.1823, 0.5307, 0.6868], ["C", "2a", 0.1831, 0.4477, 0.518], ["C", "2a", 0.2815, 0.6434, 0.5002], ["C", "2a", 0.2838, 0.7235, 0.6665], ["C", "2a", 0.333, 0.7819, 0.5737], ["C", "2a", 0.3729, 0.238, 0.8527], ["H", "2a", 0.0559, 0.2411, 0.6243], ["H", "2a", 0.0874, 0.9167, 0.0587], ["H", "2a", 0.0855, 0.1861, 0.8785], ["H", "2a", 0.1139, 0.3525, 0.2366], ["H", "2a", 0.1609, 0.8458, 0.2309], ["H", "2a", 0.157, 0.1788, 0.0784], ["H", "2a", 0.1438, 0.3401, 0.4602], ["H", "2a", 0.1607, 0.1285, 0.7633], ["H", "2a", 0.1658, 0.1732, 0.3327], ["H", "2a", 0.1752, 0.6062, 0.8342], ["H", "2a", 0.2999, 0.9624, 0.0993], ["H", "2a", 0.331, 0.2109, 0.2392], ["H", "2a", 0.3266, 0.8291, 0.7245], ["H", "2a", 0.4099, 0.9332, 0.5586], ["H", "2a", 0.4602, 0.544, 0.0824], ["O", "2a", 0.4068, 0.0488, 0.8977], ["O", "2a", 0.4895, 0.3827, 0.8378], ["N", "2a", 0.1628, 0.0154, 0.1028], ["Cl", "2a", 0.1963, 0.51, 0.0351], ["Cl", "2a", 0.3459, 0.7173, 0.3841]], "relaxed_in": "r²SCAN+rVV10", "starting_structure": "a measured one from the Crystallography Open Database"}, "values": {"mean_charges_e": {"C": 0.18, "H": 0.18, "O": -1.24, "N": -1.13, "Cl": -0.51}, "charges_of_unlike_sites_e": {"C1": 0.32, "C2": 0.05, "C3": -0.04, "C4": -0.02, "C5": -0.02, "C6": 0.0, "C7": 0.0, "C8": 0.02, "C9": -0.03, "C10": 0.0, "C11": 1.67, "H1": 0.05, "H2": 0.47, "H3": 0.08, "H4": 0.02, "H5": 0.05, "H6": 0.49, "H7": 0.07, "H8": 0.04, "H9": 0.02, "H10": 0.06, "H11": 0.51, "H12": 0.05, "H13": 0.06, "H14": 0.09, "H15": 0.62, "Cl1": -0.76, "Cl2": -0.26}, "mean_basin_volumes_Å3": {"C": 9.4, "H": 5.5, "O": 18.5, "N": 12.2, "Cl": 32.0}}, "ground_state": {"method": "r²SCAN+rVV10", "program": "our DFT code", "energy_above_hull_meV_per_atom": 144, "magnetic_order": "none"}, "notes_on_the_results": {"notes": ["The remaining notes are on the crystal's structure and ground state.", "Its volume ends 6% smaller than in the measured structure from which it began. The calculation leaves out thermal and zero-point expansion."]}, "run_times": {"this_property": ["Our DFT code, r²SCAN+rVV10 single point with Bader charges (62 atoms, 64 k-points): 38 s on 16 vCPUs (AMD EPYC)."]}}